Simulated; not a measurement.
{"formula": "Ba2Zn", "space_group": "I4/mmm", "property": "optical response and colour of a metal", "method": {"name": "r²SCAN+rVV10", "program": "dft", "known_error": "In our tests on 21 metals, its reflectance near 633 nm missed the measured one by 4 percentage points in the median, but by 19 to 28 in copper, TiN and AuAl₂, and in an earlier test by 38 in VN."}, "notes": ["The spectrum is that of independent particles, without local fields or spin–orbit coupling. The free electrons' damping isn't calculated, but taken as 0.1 eV. The transitions between bands are smeared by 0.1 eV, and their lifetimes, which would smooth peaks and dips, are left out.", "A reflectance is a flat surface's at normal incidence, and the colour is that of its mirror reflection in daylight. They and ε are means over polarisations. The film is free-standing and has that mean ε, and the sunlight is AM1.5G. The sphere is far smaller than the wavelength, and a value for a range is a mean over photon energy. The dip is the lowest clear local minimum from 390 to 750 nm, and its place is only rough.", "Local fields would change ε most for light polarised perpendicular to its layers.", "The lowest plasmon is taken as the first energy at which ε₁ rises through zero with an ε₂ under 2, or under 5 if that zero is sharp. The strongest peak of energy loss can lie far higher."], "structure": {"cell": {"a": 4.111, "c": 15.045}, "sites": [["Ba", "4e", 0, 0, 0.3744], ["Zn", "2a", 0, 0, 0]], "relaxed_in": "r²SCAN+rVV10", "starting_structure": "a calculated one from the Materials Project"}, "values": {"unscreened_plasma_energy_of_free_electrons_eV": 3.59, "least_unscreened_plasma_energy_over_polarisations_eV": 3.1, "polarisation_of_plasmon_and_onset": "across c", "lowest_plasmon_eV": 7.58, "interband_onset_eV": null, "reflectance_percent": {"450 nm": 42, "550 nm": 51, "633 nm": 60, "650 nm": 61}, "permittivity_at_633_nm": {"ε1": -6.6, "ε2": 9.6}, "dip_in_reflectance": {"wavelength_nm": 460, "reflectance_percent": 41}, "interband_ε2": {"0.5 eV": 24, "0.75 eV": 26, "1 eV": 24, "1.25 eV": 20, "1.5 eV": 17, "2 eV": 8.8, "3 eV": 5.8, "5 eV": 2.9}, "plasmonic_quality_−ε1/ε2_at_633_nm": 0.69, "colour_CIELAB": {"L*": 78, "a*": 0, "b*": 10, "C*": 10}, "sunlight_absorbed_by_an_opaque_piece_percent": 43, "daylight_through_a_10_nm_film_percent": 46, "width_of_hyperbolic_range_eV": 0.0, "absorption_of_a_small_sphere_in_water_um2_per_um3": {"400 to 700 nm": 37, "700 to 1350 nm": 7.6}, "mean_interband_ε2_from_800_to_2500_nm": 23}, "ground_state": {"method": "r²SCAN+rVV10", "program": "dft", "energy_above_hull_meV_per_atom": 0, "magnetic_order": "none"}, "notes_on_the_results": {"notes": ["The free electrons' plasma energy is 3.59 eV (3.8 across c and 3.1 along c). The plasmon is given for light polarised across c, where the crystal conducts best. With the transitions between bands, the lowest plasmon lies at 7.58 eV, where that polarisation's ε₁ rises through zero and ε₂, with the free electrons' part, is 0.63. By axis, the lowest plasmons are: 7.58 eV across c and 4.22 eV (a zero at 0.64 eV is too damped) along c.", "Up to 8 eV, the mean ε₂ of the transitions between bands has a local peak of 4.9 at 4.0 eV. For light polarised across c, the ε₂ of the transitions between bands is already over 1 at 0.3 eV, the lowest energy that is looked at, so no onset is given. A clear window, in which it stays under 1 just above the plasmon, is looked for only where the plasmon lies under 5 eV.", "At 633 nm, depending on the polarisation, it reflects 61% across c and 58% along c, a contrast of 4 points by the unrounded values.", "Between 0.5 and 5 eV, a small sphere of it in water absorbs with its most prominent peak at 3.18 eV, where its cross-section for each volume is 85 μm² per μm³ and ε is −2.6 + 2.8i. By 5 eV that cross-section has risen further, to 120. The sphere's plasmon needs ε₁ near −3.5 and a small ε₂.", "From 3.67 eV to 3.99 eV, ε₁ is negative for one polarisation and positive for another, and that is the widest of several such stretches. But to count as hyperbolic it has to be larger in size than ε₂ in both, and no such range is 0.05 eV wide. Within that stretch it comes nearest at 3.84 eV, where ε is −0.62 + 5.0i across c and 0.52 + 4.2i along c."]}, "run_times": {"this_property": ["r²SCAN+rVV10 single point with independent-particle optics (3 atoms, 512 k-points, 44 empty bands): 2.1 min on 4 vCPUs (AMD EPYC)."]}}